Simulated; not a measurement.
{"formula": "MgIr5Al4", "space_group": "P4/mmm", "property": "relaxed structure and formation energy", "method": {"name": "r²SCAN", "program": "our DFT code", "known_error": "On alloys and other crystals with few anions or none in our tests, it missed measured formation enthalpies by 0.05 eV per atom and volumes by 1.5% on average. Its competing phases and elements may have used any of our builds. Put on one zero, their energies agreed within 0.13 meV per atom in nine of ten, but about one magnetic run in fifty ended in another state."}, "notes": ["A learned potential took the relaxation's first steps, and DFT finished it. No distortion of lower symmetry was looked for, except any that an order of spins or orbitals brings, so the crystal may be unstable against one.", "The values with spin–orbit coupling rest on a further run, with no atom moved. All the others leave it out. In our tests on six compounds, our DFT code and VASP differed by 0.01 eV per atom on average in the coupling's effect on the formation energy.", "The hull is built from a list of measured and predicted phases of these elements, in the same method. Most of those were relaxed by a learned potential and then loosely by DFT, which in a few left the potential's cell as it was.", "In our tests the cohesive energies of 22 transition metals missed by 0.4 eV per atom on average, and a compound carries its elements' errors in proportion.", "The states at the Fermi level are averaged over about 0.1 eV.", "A label such as Ir1 counts that element's sites, in the structure's order.", "The formation energy is relative to hcp Mg, fcc Ir and fcc Al.", "Our list of phases has no other structure of this formula, so none was compared."], "structure": {"cell": {"a": 3.003, "c": 15.118}, "sites": [["Mg", "1a", 0, 0, 0], ["Ir", "1d", 0.5, 0.5, 0.5], ["Ir", "2h", 0.5, 0.5, 0.1086], ["Ir", "2h", 0.5, 0.5, 0.3035], ["Al", "2g", 0, 0, 0.1994], ["Al", "2g", 0, 0, 0.4]], "relaxed_in": "r²SCAN", "before_relaxation": {"source": "a calculated one from the Alexandria database", "space_group": "P4/mmm", "cell": {"a": 3.025, "c": 15.267}, "sites": [["Mg", "1a", 0, 0, 0], ["Ir", "1d", 0.5, 0.5, 0.5], ["Ir", "2h", 0.5, 0.5, 0.1091], ["Ir", "2h", 0.5, 0.5, 0.3036], ["Al", "2g", 0, 0, 0.1996], ["Al", "2g", 0, 0, 0.4001]]}}, "values": {"formation_energy_eV_per_atom": -0.96, "energy_above_hull_meV_per_atom": 16, "cohesive_energy_eV_per_atom": 6.13, "band_gap_eV": 0.0, "states_at_fermi_level_per_eV_per_atom": 0.12, "unenhanced_sommerfeld_coefficient_mJ_per_K2_per_mol_of_atoms": 0.29, "density_g_per_cm3": 13.32, "volume_Å3_per_atom": 13.63, "magnetic_order": "none", "formation_energy_with_spin_orbit_eV_per_atom": -0.932, "band_gap_with_spin_orbit_eV": 0.0, "states_at_fermi_level_with_spin_orbit_per_eV_per_atom": 0.12, "dimensions_of_bonding": 3, "is_polar": false, "nearest_neighbours_Å": {"Ir–Al": 2.53, "Mg–Ir": 2.68}, "neighbours": {"Mg": "8 Ir at 2.68 Å, 4 Mg at 3.00 Å and 2 Al at 3.01 Å", "Ir1": "8 Al at 2.61 Å and 6 Ir (2 at 2.97 and 4 at 3.00 Å)", "Ir2": "4 Al at 2.53 Å, 4 Mg at 2.68 Å and 5 Ir (1 at 2.95 and 4 at 3.00 Å)", "Ir3": "8 Al (4 at 2.58 and 4 at 2.64 Å) and 6 Ir (1 at 2.95, 1 at 2.97 and 4 at 3.00 Å)", "Al1": "8 Ir (4 at 2.53 and 4 at 2.64 Å), 5 Al (4 at 3.00 and 1 at 3.03 Å) and 1 Mg at 3.01 Å", "Al2": "8 Ir (4 at 2.58 and 4 at 2.61 Å) and 6 Al (4 at 3.00, 1 at 3.02 and 1 at 3.03 Å)"}, "lowest_mixture_of_other_formulas": [{"formula": "MgIr6Al5", "space_group": "Immm", "share_of_atoms": 0.6, "formation_energy_eV_per_atom": -0.994, "structure_is_from": "Alexandria"}, {"formula": "MgIr4Al3", "space_group": "P4/mmm", "share_of_atoms": 0.4, "formation_energy_eV_per_atom": -0.949, "structure_is_from": "Alexandria"}], "energy_above_that_mixture_meV_per_atom": 16}, "notes_on_the_results": {"notes": ["The relaxed crystal is itself among the listed phases, one from Alexandria.", "No lower state came from starting with parallel spins."]}, "run_times": {"relaxation_and_ground_state": ["The learned potential PET-MAD, first guess at the structure, which DFT may not use (10 atoms): 13 s on 4 vCPUs (Intel Xeon).", "Our DFT code, r²SCAN single point, 5 runs (10 atoms): from 8 s (288 k-points, light settings) to 14 s (676 k-points) on 4 vCPUs (AMD EPYC), summing to 58 s.", "Our DFT code, r²SCAN relaxation (10 atoms, 288 k-points, 5 steps): 20 s on 4 vCPUs (AMD EPYC).", "Our DFT code, r²SCAN single point with band energies (10 atoms, 324 k-points, bands at 169 k-points): 8 s on 16 vCPUs (AMD EPYC).", "Our DFT code, r²SCAN single point with density of states (10 atoms, 162 k-points, 1,296-point k-mesh for the density of states): 22 s on 4 vCPUs (AMD EPYC).", "Our DFT code, r²SCAN+SOC single point with density of states (10 atoms, 162 k-points, 1,296-point k-mesh for the density of states): 15 s on 16 vCPUs (AMD EPYC).", "Together these used 14 vCPU-minutes."]}}